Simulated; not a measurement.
{"formula": "TiCu5Zn2", "space_group": "I4/mmm", "property": "electric field gradients and quadrupole couplings", "method": {"name": "r²SCAN", "program": "dft", "known_error": "In our tests on 74 crystals, 83 quadrupole couplings of various elements lay typically 10% from the measured ones, and within 25% four times in five, though small ones can be far off."}, "notes": ["The gradients are for atoms at rest. Vzz is the tensor's principal value of largest size. A coupling is the size of eQVzz/h, for the isotope's tabulated quadrupole moment Q (Stone, IAEA, INDC(NDS)-0833, 2021). A site's number counts its element's sites in the structure's order."], "caution": "Some of these results are doubtful; see the notes after them.", "values": {"sites": {"Ti": {"Vzz_1e21_V_per_m2": 0.79, "asymmetry": 0.0, "isotope": "49Ti", "quadrupole_coupling_size_MHz": 4.72, "highest_NQR_line_MHz": 1.01}, "Cu1": {"Vzz_1e21_V_per_m2": 2.24, "asymmetry": 0.0, "Vzz_axis": "along c (towards a neighbouring Zn)", "isotope": "63Cu", "quadrupole_coupling_size_MHz": 11.9, "highest_NQR_line_MHz": 5.96}, "Cu2": {"Vzz_1e21_V_per_m2": 2.91, "asymmetry": 0.36, "Vzz_axis": "at right angles to c", "isotope": "63Cu", "quadrupole_coupling_size_MHz": 15.5, "highest_NQR_line_MHz": 7.89}, "Zn": {"Vzz_1e21_V_per_m2": -1.62, "asymmetry": 0.0, "isotope": "67Zn", "quadrupole_coupling_size_MHz": 4.77, "highest_NQR_line_MHz": 1.43}}}, "structure": {"cell": {"a": 4.184, "c": 11.481}, "sites": [["Ti", "2a", 0, 0, 0], ["Cu", "2b", 0, 0, 0.5], ["Cu", "8g", 0, 0.5, 0.1272], ["Zn", "4e", 0, 0, 0.2539]], "relaxed_in": "r²SCAN", "starting_structure": "a calculated one from the Alexandria database"}, "ground_state": {"method": "r²SCAN", "program": "dft", "energy_above_hull_meV_per_atom": 58, "magnetic_order": "none"}, "notes_on_the_results": {"notes": ["By Löwdin's projections, Cu1's d orbitals hold 9.77 electrons, and dxy + dx²−y² − (dxz + dyz)/2 − dz² is 0.00, with z along the axis of Vzz; Cu2's d orbitals hold 9.75 electrons, and dxy + dx²−y² − (dxz + dyz)/2 − dz² is +0.04, with z along the axis of Vzz. These counts move charge from anions to cations, so they compare only between sites with like neighbours, and to about 0.03 electron. A positive imbalance makes Vzz more positive, but uneven p orbitals, which aren't counted, often outweigh it.", "At Ti and Zn, a coarser mesh of k-points may change the gradient by up to a quarter, or by 0.04 × 10²¹ V/m² where it is small."]}, "run_times": {"this_property": ["r²SCAN single point with electric field gradients (8 atoms, 4,000 k-points): 19 s on 16 vCPUs (AMD EPYC).", "r²SCAN single point with electric field gradients (8 atoms, 1,944 k-points): 35 s on 4 vCPUs (AMD EPYC).", "r²SCAN single point (8 atoms, 864 k-points): 26 s on 4 vCPUs (AMD EPYC).", "Together these used 9.1 vCPU-minutes."]}}